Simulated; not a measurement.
{"formula": "SrCaAg", "space_group": "I4mm", "property": "Bader charges", "method": {"name": "r²SCAN, with Bader's analysis of the density", "program": "our DFT code", "known_error": "In our tests on over 100 crystals, our DFT code's and VASP's mean charges of an element differed by 0.01 e in the median, and by about 0.3 e at most, in perchlorates, where our DFT code's match a calculation with all the electrons."}, "notes": ["A Bader charge is not an oxidation state: in a salt it's usually smaller, and in an alloy it also counts how the atoms share the space.", "Our own script averages the atoms' charges, and gives any maximum of the density on a bond between two like atoms of a non-metal or metalloid to those atoms.", "Electrons between the atoms, as in an electride, count as an atom's unless the density has a maximum there."], "caution": "The crystal's structure or ground state is in some doubt; see the notes after the results.", "values": {"mean_charges_e": {"Sr": 1.09, "Ca": 0.74, "Ag": -1.83}, "mean_basin_volumes_Å3": {"Sr": 26.8, "Ca": 29.5, "Ag": 46.0}}, "structure": {"cell": {"a": 3.849, "c": 13.811}, "sites": [["Sr", "2a", 0, 0, 0], ["Ca", "2a", 0, 0, 0.2668], ["Ag", "2a", 0, 0, 0.6453]], "relaxed_in": "r²SCAN", "starting_structure": "a calculated one from the Alexandria database"}, "ground_state": {"method": "r²SCAN", "program": "our DFT code", "energy_above_hull_meV_per_atom": 48, "magnetic_order": "none"}, "notes_on_the_results": {"notes": ["The remaining notes are on the crystal's structure and ground state.", "Another structure of this formula, one built by analogy with a form of SrAgHg, in space group Pnma, lies 39 meV per atom below the crystal."]}, "run_times": {"this_property": ["Our DFT code, r²SCAN single point with Bader charges (3 atoms, 2,304 k-points): 36 s on 4 vCPUs (Intel Xeon)."]}}